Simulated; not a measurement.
{"compound": "Al2(C6H15OSi)4H2", "formula": "C24H62Al2O4Si4", "g_per_mol": 581.1, "ligands_with_charges_guessed_from_their_bond_lengths": {"C6H15OSi": "CC(C)(C)[Si](C)(C)[O-], bound 2 by 1 O, 2 by 1 O to 2 metal atoms", "H": "[H-], bound by 1 H"}, "crystal": "The start is a measured structure (at 293 K, Veith et al., 2006, doi:10.1021/om0508637; COD 4074757). As it's used here, it's in Pbcn and is made of molecules, with 4 C24H62Al2O4Si4 in a primitive cell.", "method": "Plane-wave PAW DFT in VASP 6.6.1, at 520 eV, without spin–orbit coupling. rev-vdW-DF2 relaxed the crystal, with its cell and in its starting symmetry unless a mode at Γ proved clearly unstable, and the free molecule. r²SCAN-D4, r²SCAN+rVV10 and, in all but the dearest crystals, PBE0-D4 are single points on those structures. The compound is taken to stay this crystal and to evaporate whole: melting, other crystal forms, the loss of a ligand and decomposition weren't calculated, so a value doesn't show that it can be sublimed. Each molecule is in a cube that keeps it over 9 Å from its images, with a dipole correction. The crystal's k-mesh is 2×1×1 for its energies, in a primitive cell of 10.3×15.9×22.1 Å, and repeats over at least 10.5 Å for its relaxation. PBE0's exact exchange is cut off at 7 Å in both phases. No other size of molecule was tried in the vapour. Its vibrations weren't calculated, so it has no vapour pressure, and the crystal's stability is untested.", "known_errors": ["In a check against measurements, rev-vdW-DF2 met our marks for enthalpies and temperatures, but missed our mark for changes between like compounds. They're mostly halides, carbonyls, cyclopentadienyls and β-diketonates, with no amide or alkoxide. Some vibrations, single points and gases' shapes were redone after its first scores.", "On 69 measured crystals the enthalpy's mean error was 13% in rev-vdW-DF2, 13% in r²SCAN-D4, 19% in r²SCAN+rVV10 and 11% in PBE0-D4, with biases of +8%, +3%, +17% and +3%. Part of that is the measurements', as two of one compound differ by 13% on average, in the 39 that have several. In rev-vdW-DF2 the change between 92 like pairs was off by 14 kJ/mol (81% of its mean size), with the right sign in 40 of the 53 changes of 10 kJ/mol or more.", "On 29, the kelvins at which a measured pressure is reached were off by 8%, 12%, 8% and 12%, in that order of methods, and the pressures by a mean 1.0, 1.6, 1.0 and 1.7 powers of ten. For the 16 metal-organics, hypothetical packings included, log10 of the calculated pressure over the measured one averaged +1.2, +1.9, +0.1 and +2.4, and 9 M(acac)3's entropies of sublimation were 12 to 20% too high, which r²SCAN+rVV10's high enthalpies offset.", "Hypothetical packings were off by 24% in 25 enthalpies and 15% in 6 temperatures, in rev-vdW-DF2. The worst temperature, ZrBr4's, was off by -44%.", "A second DFT program, our DFT code, repeated 44 early crystals' static energies on the same structures. It differed by a mean 1.5% in r²SCAN+rVV10, but was always lower in rev-vdW-DF2: by 4 to 7% for compounds with carbon, and by up to 18% for halides.", "In small crystals, 680 eV (six tested) or finer grids (five) moved the static energies by 0.6% at most. Another 3 Å on the least vacuum and the mesh's least repeat (eleven) moved them by up to 0.3%, or 2% in SbI3. A larger cell for the vibrations moved six crystals' entropies by up to 1.6%, and their lowest optical modes by up to 7%, but in 39 whose first cell had forces of over 0.04 eV/Å it moved the entropy by up to 6%, and in 17 of those a low mode by 10 to 58%. ", "For a random 30 early molecules of over 35 atoms, a longer search of the gas's shapes, from another seed, gained at most 0.6 kJ/mol (0.3% of the static energy). "], "spin": {"net_unpaired_electrons": "0", "about": "No other spin of the crystal's own molecule was calculated. The monomer's spin was chosen separately."}, "sublimation": [{"change": "Al2(C6H15OSi)4H2, crystal → Al2(C6H15OSi)4H2, gas", "static_energy_kJ_per_mol": {"rev-vdW-DF2": 160.9, "r²SCAN-D4": 137.2, "r²SCAN+rVV10": 158.3, "PBE0-D4": 132.7, "range": "28.2 kJ/mol, 19% of their mean size"}, "enthalpy_at_298_K_kJ_per_mol_guessed_as_2RT_less": {"rev-vdW-DF2": 155.9, "r²SCAN-D4": 132.2, "r²SCAN+rVV10": 153.4, "PBE0-D4": 127.7, "range": "28.2 kJ/mol, 20% of their mean size"}}, {"change": "1/2 Al2(C6H15OSi)4H2, crystal → AlC12H31O2Si2 (the monomer), gas", "static_energy_kJ_per_mol": {"rev-vdW-DF2": 208.4, "r²SCAN-D4": 206.3, "r²SCAN+rVV10": 218.5, "PBE0-D4": 204.1, "range": "14.4 kJ/mol, 7% of their mean size"}, "enthalpy_at_298_K_kJ_per_mol_guessed_as_2RT_less": {"rev-vdW-DF2": 203.4, "r²SCAN-D4": 201.3, "r²SCAN+rVV10": 213.5, "PBE0-D4": 199.2, "range": "14.3 kJ/mol, 7% of their mean size"}}], "parts_of_the_first_static_energy_kJ_per_mol": {"parting_the_rigid_molecules_in_rev-vdW-DF2": 171.2, "their_relaxing_in_the_gas_in_rev-vdW-DF2": -10.3, "the_D4_term_of_r²SCAN-D4": 102.8, "the_D4_term_of_PBE0-D4": 154.7}, "in_rev-vdW-DF2": {"mean_bonds_Å": {"measured": {"Al–O": 1.791}, "relaxed_crystal": {"Al–O": 1.802}, "gas": {"Al–O": 1.802}}, "crystal": {"density_g_per_cm3": 1.066, "short_contacts_between_molecules_Å": {"C···C": 3.41, "C···H": 2.91, "H···H": 2.34}, "space_group": "Pbcn", "hall_symbol": "-P 2n 2ab", "cell_Å_and_degrees": [10.273, 15.94, 22.12, 90.0, 90.0, 90.0], "fractional_sites": "Si 0.2077 0.5108 0.3407; Si 0.2117 0.3296 0.1608; Al 0.0931 0.3259 0.2942; O 0.1403 0.4235 0.3169; O 0.0858 0.3189 0.2105; C 0.3692 0.4190 0.4201; C 0.1588 0.4718 0.4629; C 0.3421 0.5717 0.4434; C 0.3237 0.2471 0.0624; C 0.1785 0.1599 0.1286; C 0.0816 0.2658 0.0573; C 0.3458 0.5406 0.2893; C 0.0838 0.5978 0.3408; C 0.2726 0.4926 0.4204; C 0.3626 0.3146 0.2067; C 0.2028 0.4381 0.1291; C 0.1967 0.2467 0.0996; H 0.3237 0.3604 0.4039; H 0.4060 0.4073 0.4664; H 0.4546 0.4321 0.3912; H 0.1948 0.4590 0.5092; H 0.1051 0.4157 0.4477; H 0.0891 0.5242 0.4661; H 0.2766 0.6266 0.4448; H 0.4264 0.5884 0.4150; H 0.3789 0.5614 0.4899; H 0.4085 0.2278 0.0897; H 0.3447 0.3093 0.0430; H 0.3154 0.2026 0.0243; H 0.2609 0.1434 0.1583; H 0.1728 0.1111 0.0931; H 0.0885 0.1562 0.1557; H 0.9874 0.2661 0.0813; H 0.0750 0.2172 0.0218; H 0.0932 0.3268 0.0342; H 0.3139 0.5431 0.2418; H 0.3843 0.6031 0.3009; H 0.4269 0.4955 0.2921; H 0.0422 0.6055 0.2952; H 0.1288 0.6581 0.3537; H 0.0025 0.5851 0.3721; H 0.3673 0.2518 0.2276; H 0.3683 0.3615 0.2432; H 0.4502 0.3222 0.1784; H 0.1139 0.4478 0.1021; H 0.2874 0.4516 0.0999; H 0.2021 0.4843 0.1661; H 0.1595 0.2472 0.3255"}, "gas": {"Al2(C6H15OSi)4H2": {"search": "The learned potential OrbMol-v2 relaxed 56 shaken starts, with any groups turned, and no other isomer tried. DFT relaxed the shape that it has in the crystal's start, and the potential's lowest. The second ended lower, by 5.6 kJ/mol.", "ligand_atoms_at_bonding_distance": "Al has 1 H and 3 O (×2)", "dipole_D": 0.45, "structure_Å": "Si 2.311 -2.982 1.125; Si -1.881 1.681 2.168; Si 2.431 1.814 -0.862; Si -1.837 -2.200 -1.385; Al 1.162 -1.100 -1.385; Al -0.698 0.828 -0.788; O 1.743 -2.047 -0.096; O -1.174 1.024 0.838; O 1.137 0.709 -0.970; O -0.684 -0.949 -1.280; C 2.507 -2.934 3.957; C 0.410 -1.978 2.964; C 2.555 -0.716 2.784; C -3.874 3.019 0.664; C -1.749 4.279 1.053; C -3.374 3.963 2.934; C 3.757 3.686 -2.467; C 2.251 2.079 -3.672; C 1.268 3.951 -2.320; C -4.224 -2.770 -2.730; C -4.064 -0.484 -1.717; C -2.755 -1.031 -3.790; C 1.478 -4.669 1.051; C 4.165 -3.216 0.911; C -3.119 0.447 2.864; C -0.563 2.012 3.469; C 1.931 -2.121 2.787; C -2.760 3.308 1.685; C 3.983 0.768 -0.777; C 2.188 2.810 0.703; C -2.392 -2.620 0.350; C -0.947 -3.650 -2.170; C 2.417 2.930 -2.401; C -3.281 -1.585 -2.454; H 2.075 -3.947 4.006; H 2.281 -2.434 4.917; H 3.603 -3.036 3.889; H -0.095 -2.958 2.998; H -0.040 -1.384 2.150; H 0.183 -1.462 3.916; H 2.136 -0.101 1.971; H 3.652 -0.748 2.664; H 2.344 -0.197 3.738; H -3.474 2.564 -0.257; H -4.380 3.959 0.375; H -4.643 2.343 1.073; H -1.302 3.862 0.135; H -2.250 5.224 0.772; H -0.931 4.535 1.748; H -2.609 4.217 3.685; H -4.120 3.310 3.417; H -3.890 4.902 2.658; H 4.612 3.004 -2.596; H 3.938 4.293 -1.563; H 3.753 4.379 -3.328; H 3.045 1.322 -3.775; H 2.294 2.728 -4.566; H 1.283 1.554 -3.690; H 1.368 4.616 -1.447; H 0.282 3.462 -2.269; H 1.271 4.589 -3.223; H -5.088 -2.429 -3.329; H -4.624 -3.209 -1.801; H -3.726 -3.572 -3.299; H -4.480 -0.841 -0.761; H -4.911 -0.143 -2.341; H -3.445 0.404 -1.511; H -2.098 -0.160 -3.643; H -3.601 -0.706 -4.422; H -2.193 -1.791 -4.359; H 1.707 -5.164 0.093; H 1.831 -5.332 1.857; H 0.382 -4.594 1.135; H 4.374 -3.655 -0.078; H 4.584 -3.895 1.672; H 4.713 -2.263 0.972; H -3.622 0.837 3.764; H -3.898 0.190 2.129; H -2.604 -0.485 3.150; H 0.000 1.088 3.674; H -1.009 2.349 4.418; H 0.159 2.777 3.143; H 4.153 0.199 -1.705; H 3.918 0.048 0.054; H 4.869 1.400 -0.605; H 1.203 3.301 0.722; H 2.956 3.597 0.786; H 2.262 2.170 1.595; H -2.757 -1.729 0.884; H -1.555 -3.035 0.931; H -3.201 -3.368 0.339; H -0.611 -3.430 -3.195; H -1.607 -4.531 -2.210; H -0.063 -3.933 -1.575; H 1.704 -1.378 -2.847; H -1.348 1.771 -1.886"}, "AlC12H31O2Si2 (the monomer)": {"search": "The learned potential OrbMol-v2 relaxed 56 shaken starts, with its groups turned and its ligands swung about the metal. DFT relaxed the shape that it has in the crystal's start, and the potential's lowest. The second ended lower, by 0.6 kJ/mol.", "net_unpaired_electrons": 0, "ligand_atoms_at_bonding_distance": "Al has 1 H and 2 O", "dipole_D": 0.48, "structure_Å": "Si -1.013 -1.985 1.315; Si 1.364 1.833 -2.035; Al -0.949 -0.484 -1.650; O -0.831 -1.201 -0.127; O 0.117 0.749 -2.084; C -1.996 0.384 2.504; C -2.550 -1.760 3.679; C -3.708 -1.166 1.536; C 3.574 2.524 -0.406; C 1.488 1.804 0.787; C 2.897 0.109 -0.402; C -1.486 -3.770 0.973; C 0.623 -1.942 2.236; C 0.630 3.561 -2.070; C 2.425 1.566 -3.560; C -2.378 -1.092 2.304; C 2.379 1.557 -0.442; H -2.051 -0.953 -2.671; H -1.057 0.495 3.072; H -2.788 0.910 3.068; H -1.870 0.909 1.542; H -3.347 -1.252 4.253; H -1.628 -1.706 4.281; H -2.836 -2.821 3.590; H -4.053 -2.204 1.407; H -3.631 -0.710 0.535; H -4.498 -0.621 2.086; H 3.252 3.579 -0.421; H 4.259 2.366 -1.255; H 4.158 2.373 0.521; H 1.125 2.844 0.832; H 2.059 1.615 1.716; H 0.612 1.135 0.796; H 2.071 -0.620 -0.412; H 3.475 -0.063 0.526; H 3.564 -0.113 -1.251; H -0.691 -4.269 0.395; H -1.626 -4.343 1.903; H -2.417 -3.840 0.388; H 1.414 -2.410 1.629; H 0.563 -2.494 3.188; H 0.943 -0.912 2.459; H -0.039 3.736 -1.213; H 0.040 3.703 -2.989; H 1.412 4.338 -2.052; H 3.253 2.290 -3.614; H 1.815 1.688 -4.469; H 2.859 0.554 -3.583"}}}, "run_times": ["r²SCAN single point on a molecule, to choose its spin, in VASP (96 atoms): 92 s on 32 vCPUs (AMD EPYC).", "rev-vdW-DF2 relaxation of a crystal and its cell in VASP (384 atoms): 4,556 s on 32 vCPUs (Intel Xeon).", "single points on a crystal, up to r²SCAN+rVV10, in VASP (384 atoms): 2,434 s on 32 vCPUs (AMD EPYC).", "single points on a crystal, up to PBE0, in VASP (384 atoms): 6,833 s on 32 vCPUs (AMD EPYC).", "rev-vdW-DF2 single point on a molecule in its crystal's shape, in VASP (96 atoms): 257 s on 32 vCPUs (Intel Xeon).", "a search of a molecule's shapes, with the learned potential OrbMol-v2, 3 runs (48 to 96 atoms): 230 to 635 s each on 8 vCPUs (AMD EPYC, Intel Xeon).", "rev-vdW-DF2 relaxation of a molecule in VASP, 2 runs (96 atoms): 773 to 2,151 s each on 32 vCPUs (AMD EPYC).", "single points on a molecule, up to r²SCAN+rVV10, in VASP (96 atoms): 870 s on 32 vCPUs (AMD EPYC).", "single points on a molecule, up to PBE0, in VASP (96 atoms): 2,584 s on 32 vCPUs (AMD EPYC).", "r²SCAN single point on a molecule, to choose its spin, in VASP (48 atoms): 60 s on 16 vCPUs (AMD EPYC).", "rev-vdW-DF2 relaxation of a molecule in VASP, 2 runs (48 atoms): 647 to 1,121 s each on 16 vCPUs (AMD EPYC).", "single points on a molecule, up to r²SCAN+rVV10, in VASP (48 atoms): 497 s on 16 vCPUs (AMD EPYC).", "single points on a molecule, up to PBE0, in VASP (48 atoms): 728 s on 16 vCPUs (AMD EPYC)."]}